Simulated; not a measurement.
{"formula": "RbTl2ZrI8", "space_group": "P-1", "property": "relaxed structure and formation energy", "method": {"name": "r²SCAN+rVV10", "program": "our DFT code"}, "notes": ["The values with spin–orbit coupling rest on a further run, with no atom moved. All the others leave it out. In our tests on six compounds, our DFT code and VASP differed by 0.01 eV per atom on average in the coupling's effect on the formation energy.", "The hull is built from a list of measured and predicted phases of these elements, in the same method. Most of those were relaxed by a learned potential and then loosely by DFT, which in a few left the potential's cell as it was.", "In our tests the cohesive energies of 22 transition metals missed by 0.4 eV per atom on average, and a compound carries its elements' errors in proportion.", "Without spin–orbit coupling, which lowers free atoms of Tl, Pb, Bi and Po, the cohesive energy is too high.", "The states at the Fermi level are averaged over about 0.1 eV.", "A label such as I1 counts that element's sites, in the structure's order.", "Our list of phases has no other structure of this formula, so none was compared."], "caution": "Some of these results are doubtful; see the notes after them.", "structure": {"cell": {"a": 6.546, "b": 7.849, "c": 9.882, "alpha": 90.02, "beta": 70.82, "gamma": 90.81}, "sites": [["Rb", "1a", 0, 0, 0], ["Tl", "2i", 0.3122, 0.5128, 0.3186], ["Zr", "1b", 0, 0, 0.5], ["I", "2i", 0.1889, 0.2559, 0.6288], ["I", "2i", 0.1768, 0.7498, 0.6367], ["I", "2i", 0.2495, 0.5004, -0.0051], ["I", "2i", 0.3702, 0.9943, 0.2414]], "relaxed_in": "r²SCAN+rVV10", "before_relaxation": {"source": "a calculated one from the Alexandria database", "space_group": "P-1", "cell": {"a": 6.738, "b": 8.202, "c": 10.087, "alpha": 89.44, "beta": 73.02, "gamma": 86.19}, "sites": [["Rb", "1a", 0, 0, 0], ["Tl", "2i", 0.3411, 0.5479, 0.3151], ["Zr", "1b", 0, 0, 0.5], ["I", "2i", 0.1702, 0.2676, 0.605], ["I", "2i", 0.2045, 0.7722, 0.6414], ["I", "2i", 0.2469, 0.4986, 0.0002], ["I", "2i", 0.3495, 0.9704, 0.2496]]}}, "values": {"formation_energy_eV_per_atom": -0.977, "energy_above_hull_meV_per_atom": 30, "cohesive_energy_eV_per_atom": 2.91, "band_gap_eV": 0.0, "states_at_fermi_level_per_eV_per_atom": 0.04, "unenhanced_sommerfeld_coefficient_mJ_per_K2_per_mol_of_atoms": 0.1, "density_g_per_cm3": 5.54, "volume_Å3_per_atom": 39.96, "magnetic_order": "none", "formation_energy_with_spin_orbit_eV_per_atom": -0.939, "band_gap_with_spin_orbit_eV": 0.0, "states_at_fermi_level_with_spin_orbit_per_eV_per_atom": 0.04, "dimensions_of_bonding": 3, "is_polar": false, "nearest_neighbours_Å": {"Zr–I": 2.85, "I–I": 3.23, "Tl–I": 3.36, "Rb–I": 3.92}, "neighbours": {"Rb": "12 I at 3.92 to 4.26 Å [distorted RbI₁₂ icosahedron]", "Tl": "8 I at 3.36 to 3.90 Å [2 more I at 4.10 to 4.14 Å]", "Zr": "6 I (4 at 2.85 and 2 at 2.89 Å) [ZrI₆ octahedron, angles 87 to 93°]", "I1": "1 Zr at 2.85 Å, 3 Tl (1 at 3.53, 1 at 3.66 and 1 at 3.90 Å) and 1 Rb at 4.00 Å", "I2": "1 Zr at 2.85 Å, 2 Tl at 3.51 and 3.68 Å and 1 Rb at 3.93 Å", "I3": "2 I at 3.23 and 3.31 Å, 2 Tl at 3.36 and 3.47 Å and 2 Rb at 4.23 and 4.26 Å", "I4": "1 Zr at 2.89 Å, 1 Tl at 3.85 Å and 2 Rb at 3.92 and 4.03 Å"}, "lowest_mixture_of_other_formulas": [{"formula": "Tl2ZrI6", "space_group": "P2_1/c", "share_of_atoms": 0.562, "formation_energy_eV_per_atom": -0.948, "structure_is_from": "Alexandria"}, {"formula": "Rb2ZrI6", "space_group": "P2_1/c", "share_of_atoms": 0.188, "formation_energy_eV_per_atom": -1.404, "structure_is_by_analogy": true}, {"formula": "RbI3", "space_group": "Pnma", "share_of_atoms": 0.167, "formation_energy_eV_per_atom": -0.905, "structure_is_from": "the Materials Project"}, {"formula": "TlI", "space_group": "Cmcm", "share_of_atoms": 0.083, "formation_energy_eV_per_atom": -0.724, "structure_is_from": "the Materials Project"}], "energy_above_that_mixture_meV_per_atom": 30}, "notes_on_the_results": {"notes": ["DFT reaches this structure both by itself and after a learned potential has taken the relaxation's first steps. No distortion of lower symmetry was looked for, except any that an order of spins or orbitals brings, so the crystal may be unstable against one.", "Through its 8 I, Tl shares faces with 1 Tl and 1 Zr, edges with 2 Tl and 1 Zr, and corners with 2 Tl and 1 Zr. Through its 6 I, Zr shares faces with 2 Tl, edges with 2 Tl, and corners with 2 Tl. That count leaves out Rb.", "The formation energy is relative to bcc Rb, hcp Tl, ω-Zr (lower in r²SCAN+rVV10 than its usual form) and solid I₂.", "No lower state came from starting with parallel spins.", "In our runs, under 1% of the halogen-rich crystals that began from a measured structure were metals without moments. So the real crystal may distort, split its valences or take moments, and have a gap, though HSE06 seldom opened one in such a metal's own structure."], "on_the_method": {"known_error": "On compounds with a large volume per atom in our tests, it missed measured formation enthalpies by 0.06 eV per atom and volumes by 1.7% on average. Its competing phases and elements may have used any of our builds. Put on one zero, their energies agreed within 0.13 meV per atom in nine of ten, but about one magnetic run in fifty ended in another state."}}, "run_times": {"relaxation_and_ground_state": ["The learned potential PET-MAD, first guess at the structure, which DFT may not use (12 atoms): 15 s on 4 vCPUs (Intel Xeon).", "Our DFT code, r²SCAN+rVV10 single point, 5 runs (12 atoms): from 10 s (24 k-points, spin-polarised) to 23 s (48 k-points, spin-polarised, light settings) on 16 vCPUs (Intel Xeon), summing to 75 s.", "Our DFT code, r²SCAN+rVV10 relaxation, 8 runs (12 atoms): from 18 s (36 k-points, spin-polarised, 2 steps) to 2.1 min (90 k-points, spin-polarised, 10 steps) on 16 vCPUs (Intel Xeon), summing to 9.5 min.", "Our DFT code, r²SCAN+rVV10 single point with band energies (12 atoms, 96 k-points, bands at 274 k-points): 55 s on 16 vCPUs (Intel Xeon).", "Our DFT code, r²SCAN+rVV10 single point with density of states (12 atoms, 48 k-points, 384-point k-mesh for the density of states): 44 s on 16 vCPUs (Intel Xeon).", "Our DFT code, r²SCAN+rVV10+SOC single point with density of states (12 atoms, 48 k-points, 384-point k-mesh for the density of states): 2.3 min on 16 vCPUs (Intel Xeon).", "Together these used 3.9 vCPU-hours."]}}